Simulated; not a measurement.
{"formula": "NaSr3TaO6", "space_group": "R-3c", "property": "surface energy and band edges", "of": {"face": "(0 1 -1 2)", "termination": "half a plane of NaSr, with O at 0.71 Å beneath it as cut"}, "method": {"name": "r²SCAN on a slab, with HSE06 for the band edges that are marked so", "program": "dft", "known_error": "In our tests on ten faces, ionisation energies were on average 0.4 eV off in HSE06 and 0.8 in r²SCAN, and up to 1.1 and 1.7 too low (MgO), and seven faces' affinities 0.3 and 0.4 eV off on average, and up to 0.9 and 1.2; the surface energy is untested."}, "notes": ["The cut leaves half of one plane on each side, and a face that ends in a whole plane can have very different values.", "The cut breaks 17.9 Sr–O (2.52 to 2.90 Å) and 9.0 Na–O (2.39 Å) bonds per nm², for the two new faces together.", "The slab is bare and stoichiometric. A learned potential (PET-OMat) chose its cut and starting positions, from which r²SCAN relaxed it, with its middle held. A reconstruction may have been missed.", "The values leave out spin–orbit coupling.", "The remaining notes are on the crystal's structure and ground state.", "In a wide-gap oxide of Ti, V, Nb, Ta, Mo or W, the gap in r²SCAN is typically 0 to 15% below the measured edge of absorption, by our tests."], "structure": {"cell": {"a": 9.789, "c": 11.582}, "sites": [["Na", "6a", 0, 0, 0.25], ["Sr", "18e", 0.3509, 0, 0.25], ["Ta", "6b", 0, 0, 0], ["O", "36f", 0.0257, 0.1789, 0.4006]], "relaxed_in": "r²SCAN", "starting_structure": "a calculated one from the Materials Project", "slab": {"atoms": 110, "thickness_A": 23.9, "surface_cell": {"a": 6.84, "b": 9.79, "gamma": 90.0}}}, "values": {"surface_energy_J_per_m2": 1.11, "ionisation_energy_eV": 3.22, "electron_affinity_eV": -1.18, "ionisation_energy_hse06_eV": 3.89, "electron_affinity_hse06_eV": -1.58, "tensile_surface_stress_averaged_over_directions_N_per_m": 0.4, "outer_atoms_move_out_from_slab_middle_A": {"Na": 0.04, "Sr": -0.32}}, "ground_state": {"method": "r²SCAN", "program": "dft", "energy_above_hull_meV_per_atom": 0, "magnetic_order": "none"}, "notes_on_the_results": {"notes": ["The slab's lowest empty level lies 1.8 eV below the crystal's conduction band. It isn't counted as a state of the face, since it is bound by under 0.7 eV, if at all, and so probably spreads into the vacuum."]}, "run_times": {"this_property": ["The learned potential PET-OMat, first guess at the structure, which DFT may not use (22 atoms): 7 s on 4 vCPUs (AMD EPYC).", "The learned potential PET-OMat, screening and relaxations of candidate slabs, 3 runs (at most 128 atoms): from 86 s (1 face) to 6.4 min (12 faces) on 16 vCPUs (AMD EPYC), summing to 10 min.", "r²SCAN relaxation in a fixed cell, 5 runs (cell with vacuum): from 25 s (66 atoms, 6 k-points, 6 steps) to 76 s (88 atoms, 4 k-points, 11 steps) on 16 vCPUs, summing to 4.1 min.", "r²SCAN single point, 11 runs: from 13 s (44 atoms, 36 k-points) to 3.5 min (66 atoms, 64 k-points, cell with vacuum) on 16 vCPUs (AMD EPYC), summing to 8.7 min.", "r²SCAN single point, 3 runs (22 atoms): from 16 s (36 k-points) to 20 s (45 k-points) on 4 vCPUs (AMD EPYC), summing to 54 s.", "r²SCAN single point with band energies, 2 runs (110 atoms, 9 k-points, bands at 17 k-points, cell with vacuum): 98 s to 2.1 min each on 16 vCPUs (AMD EPYC).", "r²SCAN single point with band energies (22 atoms, 3×3×3 k-mesh, bands at 1 k-point): 10 s on 4 vCPUs (AMD EPYC).", "HSE06 single point with band energies (22 atoms, 3×3×3 k-mesh, bands at 2 k-points): 29 s on 16 vCPUs (AMD EPYC).", "HSE06 single point, 2 runs (66 atoms, 4 k-points, cell with vacuum): 76 s to 1.7 min each on 16 vCPUs (AMD EPYC).", "Together these used 8.2 vCPU-hours.", "These runs were for 4 cuts of its faces together."]}}